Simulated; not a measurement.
{"formula": "PbTi2O6", "space_group": "C2/m", "property": "point defect", "of": {"defect": "interstitial Ti"}, "method": {"name": "HSE06 supercell at one k-point, with the atoms held where r²SCAN left them after a search in PBEsol, and corrected for its size", "program": "VASP 6.6.1, with our DFT code for the band gap and the permittivities, and pydefect 0.10.1 for the correction"}, "notes": ["Charges from +4 to +2 were calculated, in a supercell of 72 atoms whose images lie 9.8 Å apart. There, at one mean-value k-point, away from Γ, VASP relaxed seven defect structures with PBEsol, and then, with r²SCAN, the best at each charge that the defect held. A relaxation stops, often at its first step in the second functional, once it is predicted to gain under 4 meV more in the first or 8 meV in the second, and that gain is counted. One that runs out of steps may have up to 50 meV left. The size correction (after Kumagai and Oba) uses a static permittivity of 19 to 50 by axis.", "Each charge's spin was chosen at a k-point that splits degenerate levels, and in PBEsol unless another came close there, so a higher one may be the true one. Only its likeliest places were calculated, so a lower one may have been missed. Only the nearest neighbours are listed, so longer bonds may be left out.", "A shallow level's depth isn't the hybrid's own, since the model takes its mass and permittivity from the study in r²SCAN.", "The remaining notes are on the crystal's structure and ground state.", "The gap in r²SCAN is typically 20 to 30% too narrow, by our tests."], "caution": "Some of these results are doubtful; see the notes after them.", "structure": {"cell": {"a": 9.827, "b": 3.657, "c": 6.711, "beta": 115.84}, "sites": [["Pb", "2a", 0, 0, 0], ["Ti", "4i", 0.177, 0, 0.6155], ["O", "4i", 0.0156, 0, 0.6932], ["O", "4i", 0.2899, 0, 0.4145], ["O", "4i", 0.3484, 0, 0.8946]], "relaxed_in": "r²SCAN", "starting_structure": "a calculated one, made by putting other elements into a structure from the Materials Project or the Crystallography Open Database and relaxing it with the learned potential PET-OMat"}, "values": {"host_band_gap_eV": 2.22, "stable_charges": [4, 3, 2, 1, 0], "further_charges_may_be_stable": true, "transition_levels": [{"charges": "+4/+3", "above_valence_band_eV": 2.07, "below_conduction_band_eV": 0.15, "kind": "shallow donor"}, {"charges": "+3/+2", "above_valence_band_eV": 2.14, "below_conduction_band_eV": 0.09, "kind": "shallow donor"}, {"charges": "+2/+1", "above_valence_band_eV": 2.19, "below_conduction_band_eV": 0.04, "kind": "shallow donor"}, {"charges": "+1/0", "above_valence_band_eV": 2.22, "below_conduction_band_eV": 0.0, "kind": "shallow donor"}]}, "ground_state": {"method": "r²SCAN", "program": "our DFT code", "energy_above_hull_meV_per_atom": 17, "magnetic_order": "none"}, "notes_on_the_results": {"notes": ["VASP then ran HSE06 on two of the defect's structures and on the perfect cell, with the atoms held. Those are the states that were stable in r²SCAN or might become so, with any other spin that lay lowest in PBEsol but that neither of the two could hold, and the hybrid hasn't tested any other charge. The valence-band top is the perfect cell's highest level, moved by r²SCAN's step from its k-point to the true top, and the gap of 2.2 eV is HSE06's by our DFT code. These values leave out spin–orbit coupling, which widens the ground state's gap by 0.02 eV.", "As the Fermi level rises through the gap, the defect's charge goes from +4 to +3, then +2, then +1, then 0. (+4/+3) is shallow: no deeper state of its electron was found, and a hydrogen-like model with a calculated band mass of 0.67 free-electron masses binds it by roughly 0.15 eV. (+3/+2) is shallow: no deeper state of its electron was found, and a hydrogen-like model with a calculated band mass of 0.67 free-electron masses binds it by roughly 0.086 eV. (+2/+1) is shallow: no supercell had that charge, and a hydrogen-like model with a calculated band mass of 0.67 free-electron masses binds it by roughly 0.038 eV. (+1/0) is shallow: no supercell had that charge, and a hydrogen-like model with a calculated band mass of 0.67 free-electron masses binds it by under 0.01 eV. No negative state was found to be stable in the gap.", "Counting from the valence-band top, the study from r²SCAN's energies, in the same gap, has (+4/+3) shallow, about 0.15 eV from the conduction-band bottom by a hydrogen-like model; (+3/+2) shallow, about 0.086 eV from the conduction-band bottom by a hydrogen-like model; (+2/+1) shallow, about 0.038 eV from the conduction-band bottom by a hydrogen-like model; (+1/0) shallow, under 0.01 eV from the conduction-band bottom by a hydrogen-like model.", "At a charge of +4, it has 6 O at 1.88 to 2.24 Å.", "In HSE06 some of the charge is in a band at a charge of +3, so that state is left out.", "Where Ti has a partly filled d or f shell, its levels are less sure, since its structures and spins come from semilocal functionals, and a hybrid too can misplace such a shell. No run was made at a charge of +1 and 0, so a deeper state there isn't ruled out. No run was made at a negative charge, since the search stops where PBEsol shows no level of the defect's own for more electrons, so such a state isn't ruled out.", "These further numbers aren't settled. A state at a charge of +3 isn't counted, since some of the charge is in a band. If it is counted, then by HSE06's own states, at +4 and +3, (+4/+3) lies 0.02 eV inside the conduction band. The energy of so spread an electron depends on the cell. At its one k-point, the perfect crystal's lowest empty level lies 0.29 eV above the conduction-band bottom, and the electron gains up to 0.15 eV by exchange with itself."], "on_the_method": {"known_error": "This sort of defect wasn't checked systematically, but donors' levels deeper than 0.1 eV were 0.3 eV from measured ones on average, and anion vacancies' 0.5 eV."}}, "run_times": {"this_property": ["Our DFT code, r²SCAN single point (9 atoms, 100 k-points): 9 s on 4 vCPUs (Intel Xeon Platinum 8488C).", "Our DFT code, HSE06 single point with band energies (9 atoms, 144 k-points, bands at 1 k-point): 53 s on 16 vCPUs (AMD EPYC).", "Our DFT code, r²SCAN single point with band energies (9 atoms, 225 k-points, bands at 4 k-points): 12 s on 4 vCPUs (AMD EPYC).", "Our DFT code, r²SCAN DFPT Γ-point phonons, permittivity and Born charges with their ground state (9 atoms, 144 k-points, further k-points of its own for the field's response): 31 s on 16 vCPUs (AMD EPYC).", "pydefect, finite-size charge corrections, 10 runs: 2 to 5 s each on 4 vCPUs, summing to 25 s.", "Its runs, timed or not, include those on the perfect crystal, and the semilocal search for the defect's structures."]}}